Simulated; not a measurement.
{"formula": "CuC2N3", "space_group": "Cmcm", "property": "Seebeck coefficient against doping and temperature", "of": {"carriers": "electrons"}, "method": {"name": "Boltzmann equation at a constant relaxation time, on r²SCAN's bands with spin–orbit coupling and without rVV10", "program": "The DFT code and BoltzTraP2 26.3.1", "known_error": "In our only tests with gaps over 1 eV in r²SCAN, on three oxides and TiCoSb, whose gaps reach 2.2 eV, it fell short of all 14 measured coefficients, typically by a third. Our checks add no k-points between the lines that a note describes, so a value can occasionally be off by several times what they show, above all where many bands cross near an edge, as in a supercell."}, "notes": ["Each mass is that of one parabolic band with as many electrons and the same conductivity or Seebeck coefficient.", "The values without an axis are for grains of all orientations side by side.", "While one sign of carrier conducts, the coefficient depends on how the relaxation time changes with energy, and not on its length. The second set of values has scattering in proportion to the density of states, which in doped crystals missed measurements by more, nearly always falling short, and sometimes had the wrong sign.", "Doping only moves the Fermi level in the static crystal's bands, which is crude at 10²¹ per cm³. Phonon drag and polarons are left out, and whether the crystal can be so doped or so heated isn't calculated.", "The remaining notes are on the crystal's structure and ground state.", "The gap in r²SCAN+rVV10 is typically 20 to 30% too narrow, by our tests."], "structure": {"cell": {"a": 3.37, "b": 5.791, "c": 15.611}, "sites": [["Cu", "4a", 0, 0, 0], ["C", "8f", 0, 0.1842, 0.1767], ["N", "4c", 0, 0.2846, 0.25], ["N", "8f", 0, 0.1197, 0.1059]], "relaxed_in": "r²SCAN+rVV10", "starting_structure": "a calculated one from the Materials Cloud three-dimensional crystals database, as copied in the data set Massive Atomic Diversity"}, "values": {"net_doping_per_cm3": [1e+18, 1e+19, 1e+20, 1e+21], "seebeck_coefficient_microvolt_per_K": {"300 K": [-457, -263, -99, -30], "600 K": [-549, -352, -169, -61], "900 K": [-608, -410, -222, -89]}, "seebeck_coefficient_with_scattering_by_density_of_states_microvolt_per_K": {"300 K": [-410, -219, -67, -7], "600 K": [-498, -302, -123, -17], "900 K": [-549, -351, -163, -32]}, "seebeck_coefficient_by_axis_microvolt_per_K": {"a": {"300 K": [-456, -262, -98, -28], "600 K": [-548, -351, -167, -56], "900 K": [-604, -407, -218, -81]}, "b": {"300 K": [-456, -262, -98, -31], "600 K": [-547, -350, -166, -57], "900 K": [-604, -406, -217, -80]}, "c": {"300 K": [-457, -263, -100, -31], "600 K": [-550, -354, -170, -64], "900 K": [-610, -412, -224, -93]}}, "conductivity_over_relaxation_time_1e18_per_ohm_m_s": {"300 K": [0.074, 0.74, 7.2, 60], "600 K": [0.071, 0.71, 6.9, 59], "900 K": [0.068, 0.68, 6.7, 58]}, "conductivity_over_relaxation_time_by_axis_1e18_per_ohm_m_s": {"a": {"300 K": [0.051, 0.5, 4.9, 39], "600 K": [0.048, 0.48, 4.7, 38], "900 K": [0.046, 0.46, 4.5, 37]}, "b": {"300 K": [0.03, 0.3, 2.9, 23], "600 K": [0.029, 0.29, 2.8, 23], "900 K": [0.027, 0.27, 2.7, 22]}, "c": {"300 K": [0.14, 1.4, 14, 120], "600 K": [0.14, 1.4, 13, 120], "900 K": [0.13, 1.3, 13, 120]}}, "fermi_level_above_the_conduction_band_bottom_eV": {"300 K": [-0.07, -0.01, 0.1, 0.41], "600 K": [-0.2, -0.08, 0.07, 0.4], "900 K": [-0.35, -0.17, 0.03, 0.38]}, "conductivity_mass_in_electron_masses": {"300 K": [0.38, 0.38, 0.39, 0.47], "600 K": [0.4, 0.4, 0.41, 0.47], "900 K": [0.41, 0.41, 0.42, 0.48]}, "seebeck_mass_in_electron_masses": {"300 K": [0.75, 0.75, 0.77, 1.0], "600 K": [0.77, 0.77, 0.79, 1.0], "900 K": [0.81, 0.81, 0.83, 1.1]}, "highest_power_factor_over_relaxation_time_1e10_W_per_m_K2_s": {"300 K": 7.3, "600 K": 22, "900 K": 47}, "doping_at_that_power_factor_per_cm3": {"300 K": 6e+19, "600 K": 1e+21, "900 K": 1e+21}, "seebeck_coefficient_at_that_power_factor_microvolt_per_K": {"300 K": -129, "600 K": -61, "900 K": -89}, "with_a_coefficient_of_at_least_100_microvolt_per_K": {"highest_power_factor_over_relaxation_time_1e10_W_per_m_K2_s": {"600 K": 21, "900 K": 45}, "doping_at_that_power_factor_per_cm3": {"600 K": 2e+20, "900 K": 7e+20}, "seebeck_coefficient_at_that_power_factor_microvolt_per_K": {"600 K": -122, "900 K": -101}}, "gap_of_these_bands_eV": 2.3}, "ground_state": {"method": "r²SCAN+rVV10", "program": "dft", "energy_above_hull_meV_per_atom": 346, "magnetic_order": "none"}, "notes_on_the_results": {"notes": ["The bands have a gap of 2.30 eV, against a gap of 2.32 eV without spin–orbit coupling.", "The sums count the calculated bands' states within 1.2 eV of the band edges, with BoltzTraP2's limit on the Fermi function's argument (fd._FD_XMAX) set to 60. For the second set, our script finds the mean squared velocity at each energy in bins of 0.005 meV, on up to eight randomly shifted k-meshes.", "BoltzTraP2 interpolated the bands from 1,998 k-points that symmetry leaves distinct, and misses further points near the edges by about 1 meV. The crystal's lattice planes lie up to 15.6 Å apart, so each k-point near a band edge was put on a line of 16 across the zone, at right angles to those planes. As a check, the sums were repeated with lines of half as many, and with a Fourier series that is smoother from one line to the next, each time with other random shifts. That changes the given tables of Seebeck coefficients and conductivities by 4% or less, with a coefficient's size taken as at least 86 μV/K and at most 500.", "The highest power factor is sought among the dopings of 10¹⁷ to 10²¹ per cm³ that give the coefficient the carriers' own sign, and leave the Fermi level within 0.5 eV of the gap. At 600 and 900 K it is still rising at one of those limits. At 600 and 900 K its coefficient is under 100 μV/K in size, so the carriers' own conduction of heat would leave a poor thermoelectric."]}, "run_times": {"this_property": ["r²SCAN single point, 2 runs (12 atoms): 7 s (288 k-points) and 9 s (60 k-points) on 4 vCPUs.", "r²SCAN single point with band energies, 2 runs (12 atoms, 60 k-points): 5 s (bands at 12 k-points) and 13 s (bands at 106 k-points) on 4 vCPUs (Intel Xeon 6975P-C).", "r²SCAN+SOC single point with band energies, 9 runs (12 atoms, 60 k-points): from 16 s (bands at 68 k-points) to 57 s (bands at 248 k-points) on 16 vCPUs, summing to 4.2 min.", "BoltzTraP2, band interpolation and Boltzmann transport, 3 runs (12 atoms, 10 bands): from 38 s (1,050 irreducible k-points) to 2.6 min (1,998 irreducible k-points) on 4 vCPUs (AMD EPYC), summing to 4.7 min.", "Together these used 89 vCPU-minutes."]}}